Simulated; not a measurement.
{"step": "W(CH3C(CH2)(CH3)N)((CH3)3CN)(N(CH3)2)2* → W((CH3)3CN)(N(CH3)2)2* + CH3C(CH2)(CH3)N*", "face": "tetragonal WSi₂(112)", "about": "Part of a network of reactions for the thermal atomic layer deposition of WSi2 on itself. The slab was cut from the crystal at rev-vdW-DF2's lattice (a = 3.226, c = 7.858 Å), and is 8.4 Å thick, with its lowest 57% of atoms held and Si outermost. In rev-vdW-DF2 it had the lowest surface energy of 19 endings of 9 low-index faces that aren't polar, each in its smallest cell, at chemical potentials midway between those of the film's equilibria with its two neighbouring solids. In rev-vdW-DF2's tests of this slab with Cl, CO and an adatom, a finer k-mesh than the energies' moved an energy of adsorption by up to 0.005 eV (0.3%), a wider cell (where the site was the same) by 0.04 eV (2.4%), and more held layers by 0.09 eV (5.5%), where the percentages are of those energies' mean size. Its outer atoms shift off their symmetric places, in patterns that lie within 0.02 eV a cell of one another. The film is taken to be this form of the crystal, though it may grow in another, or be amorphous.", "method": "Plane-wave PAW DFT in our DFT code. rev-vdW-DF2 made the structures and vibrations, from starts that learned potentials proposed, and r²SCAN+rVV10, optB88-vdW and RPBE are single points on those structures. optB88-vdW is close kin to rev-vdW-DF2, so their agreement shows little, and RPBE has no dispersion, so it binds large fragments too weakly. A star marks what is adsorbed. Each fragment is alone in its cell on a clean face, where a film that grows is crowded and rough. Energies are electronic, with no zero-point energy unless they say so. The slab is W32Si80, with its lowest 64 atoms held, in a cell of 1.66 nm² by 27.5 Å, with a dipole correction. Its k-mesh is 2×2 shifted for structures and 3×3 shifted for energies, which are extrapolated from a Gaussian smearing of 0.2 eV. Each energy had a search for lower electronic states. rev-vdW-DF2's also tested for a magnet, and the other methods have spin only where it found one. Wavenumbers are with the slab held still, so by the reduced mass the stretch of a bond to one of its atoms is too low, by up to about half where that atom is much the lighter. Reactants and products are each at their lowest found, and apart, from runs that aren't among those timed here. Atoms count as bonded within 1.22 times the sum of their covalent radii plus 0.1 Å, and hollows of different stacking aren't told apart.", "search": "The learned potential PET-MAD began 18 scans and 40 guesses with the bonds half made, and refined the lowest, which it also tried at 24 other places. Another learned potential climbed from 32 copies of the lowest tops. DFT tried 1 of the lowest paths, and a lower one may exist. Moves between sites and conformers are taken to be faster than the step. One calculator jumped between all these structures, which is the likely cause of any warning on its trajectory's energy.", "known_errors": ["Against 15 barriers of small molecules on Ru, Rh, Ir and NiAl, derived from measurements (three are those of functionals that match molecular beams, one of them RPBE), the mean absolute error was 0.41 eV (46% of the mean size) in rev-vdW-DF2, 0.50 (55%) in r²SCAN+rVV10, 0.35 (39%) in optB88-vdW and 0.16 (18%) in RPBE. On average rev-vdW-DF2 put the 7 from the gas 0.56 eV (77%) too low, the 5 splittings on the surface 0.29 eV (31%) too low and the 3 recombinations 0.28 eV (22%) too high. In rev-vdW-DF2, 29 differences between them of over 0.2 eV (0.87 on average) were 58% off, and 86% had the right sign. So rev-vdW-DF2 missed our pass mark (0.2 eV and 25%, with differences under 50% off and 85% right in sign). RPBE met it. Trends between faces are barely tested. No measured case had a halogen, a precursor or a large ligand, or was on Mo or a silicide.", "In all 26 whole reactions that were checked against tabulated enthalpies (of metal halides, carbonyls and RuO₄), all four methods put the way from the gaseous precursor to the film too far uphill, by a mean 1.6 to 1.9 eV a molecule (47% to 57% of the mean size). Their spread doesn't show this error, and how it's shared among the steps is unknown.", "A random 162 steps were searched again on PET-MAD alone, about three times as hard and from another seed. In rev-vdW-DF2 its top was over 0.1 eV lower (about 14% of a typical barrier) in 24, and that much higher in 11. Only 10 of the lower ones were converged saddles that lead to the products, and those were at most 0.5 eV lower.", "As a test of the program alone, VASP made r²SCAN+rVV10 single points on the same structures for 1099 steps of smaller fragments without spin. Its barriers differed from our DFT code's by a mean 0.004 eV (0.6% of their mean size), and by at most 0.03."], "outcome": "The top is a saddle that was converged on DFT's forces, with a negative curvature along its mode. DFT relaxations from its two sides gave the structures before and after it. Those could stop at 0.05 eV/Å, so either may be a shelf and no true minimum.", "top_above_the_reactants_eV": {"rev-vdW-DF2": 1.47, "r²SCAN+rVV10": 1.61, "optB88-vdW": 1.51, "RPBE": 1.84, "range": "0.37 eV, 23% of their mean size (0.14 eV without RPBE)"}, "reaction_energy_eV": {"rev-vdW-DF2": -1.15, "r²SCAN+rVV10": -1.23, "optB88-vdW": -0.96, "RPBE": -1.45, "range": "0.49 eV, 41% of their mean size (0.27 eV without RPBE)", "signs": "agree"}, "rates": {"about": "By transition-state theory, at kT/h over the highest in free energy of the top and the two sides, with no tunnelling, diffusion or count of equivalent paths. Where two fragments meet, a constant is per site, and is to be multiplied by both coverages. The adsorbate's atoms vibrate harmonically on a rigid slab, with imaginary modes and those under 50 cm⁻¹ raised to that, which understates the entropy of what is loosely bound.", "°C": [200, 300, 400], "forward": {"rev-vdW-DF2_zero_point_change_to_the_top_eV": -0.01, "rev-vdW-DF2_prefactor_over_the_top_at_300_°C_per_s": "1.1e+12", "log10_rate_constant_per_s": {"rev-vdW-DF2": [-3.5, -0.8, 1.1], "r²SCAN+rVV10": [-5.0, -2.0, 0.1], "optB88-vdW": [-3.9, -1.1, 0.8], "RPBE": [-7.4, -4.0, -1.6], "range": [3.9, 3.2, 2.7], "range_without_RPBE": [1.5, 1.2, 1.0]}}, "backward": {"rev-vdW-DF2_zero_point_change_to_the_top_eV": -0.01, "rev-vdW-DF2_prefactor_over_the_top_at_300_°C_per_s": "4.2e+11", "log10_rate_constant_per_s": {"rev-vdW-DF2": [-16.2, -11.3, -7.9], "r²SCAN+rVV10": [-18.6, -13.3, -9.6], "optB88-vdW": [-14.6, -10.0, -6.8], "RPBE": [-23.3, -17.2, -12.9], "range": [8.7, 7.2, 6.1], "range_without_RPBE": [4.0, 3.3, 2.8]}}}, "in_rev-vdW-DF2": {"apart": {"W(CH3C(CH2)(CH3)N)((CH3)3CN)(N(CH3)2)2*": "W to 3 Si and 1 W; C to 1 Si; N to 1 Si (×3)", "W((CH3)3CN)(N(CH3)2)2*": "W to 5 Si and 2 W; N to 1 Si (×2)", "CH3C(CH2)(CH3)N*": "C to 1 Si; N to 2 Si and 1 W"}, "along_the_path": {"before": {"eV_against_the_top_on_the_structures_mesh": -0.98, "parting_W1–N14_Å": 1.96, "bonded": "W to 3 Si and 1 W; C to 1 Si; N to 1 Si (×3)"}, "top": {"eV_against_the_top_on_the_structures_mesh": 0.0, "parting_W1–N14_Å": 2.22, "bonded": "W to 3 Si and 1 W; C to 1 Si; N to 2 Si; N to 1 Si (×2)"}, "after": {"eV_against_the_top_on_the_structures_mesh": -0.91, "parting_W1–N14_Å": 3.54, "bonded": "W to 3 Si and 1 W; C to 1 Si; N to 2 Si; N to 1 Si (×2)"}}, "at_the_top": {"bonds_to_the_slab_Å": {"W1–W(s)": [2.6], "W1–Si(s)": [2.6, 2.89, 3.09], "C2–Si(s)": [1.92], "N14–Si(s)": [1.77, 2.25], "N28–Si(s)": [1.79], "N42–Si(s)": [1.92]}, "own_bonds_Å": {"C2–C5": 1.55, "C5–C6": 1.53, "C5–C10": 1.53, "W1–N14": 2.22, "C5–N14": 1.52, "C15–C19": 1.54, "C19–C20": 1.54, "C19–C24": 1.53, "W1–N28": 1.97, "C19–N28": 1.49, "W1–N33": 1.99, "C29–N33": 1.45, "N33–C34": 1.45, "W1–N42": 2.32, "C38–N42": 1.47, "N42–C43": 1.49}, "bader_charge_e": -2.61, "bader_charges_e": {"W1": 1.53, "C2": -0.64, "C5": 0.32, "C6": 0.01, "C10": 0.01, "N14": -1.59, "C15": 0.03, "C19": 0.36, "C20": 0.02, "C24": 0.01, "N28": -1.49, "C29": 0.33, "N33": -1.08, "C34": 0.33, "C38": 0.29, "N42": -1.33, "C43": 0.29}, "work_function_eV": {"clean": 4.64, "with_it": 3.35}, "d_band_centre_of_the_bonded_atoms_when_clean_eV": -0.3, "largest_move_of_a_slab_atom_Å": 0.62, "wavenumbers_cm-1": "50i 61 84 87 104 114 125 127 140 147 150 158 164 180 191 191 219 229 237 245 250 258 261 267 270 278 287 295 302 312 314 328 354 361 367 388 406 411 435 442 447 465 495 521 530 612 615 653 732 782 787 873 889 894 901 903 923 931 934 970 974 1004 1007 1013 1028 1043 1051 1070 1089 1099 1106 1128 1141 1150 1155 1176 1190 1197 1206 1218 1223 1329 1332 1338 1349 1366 1380 1382 1383 1399 1402 1408 1410 1413 1416 1417 1421 1423 1426 1431 1432 1435 1437 1443 1445 1451 1454 1460 1468 2854 2884 2888 2903 2911 2914 2923 2924 2935 2937 2944 2949 2952 2962 2977 2981 2991 2997 3001 3009 3016 3019 3027 3034 3035 3045 3056 3057 3079", "structure_Å": "W1 0.00 0.00 1.55; C2 -1.74 4.18 1.92; H3 -2.71 3.69 2.13; H4 -1.65 5.05 2.60; C5 -0.57 3.21 2.25; C6 0.72 4.04 2.40; H7 0.88 4.67 1.52; H8 0.63 4.71 3.28; H9 1.60 3.40 2.54; C10 -0.88 2.53 3.59; H11 -0.10 1.82 3.86; H12 -1.85 2.02 3.55; H13 -0.94 3.29 4.39; N14 -0.37 2.16 1.18; C15 2.39 1.23 4.29; H16 3.19 1.10 5.03; H17 2.15 2.30 4.25; H18 1.51 0.69 4.66; C19 2.87 0.70 2.93; C20 3.36 -0.75 3.13; H21 4.31 -0.73 3.69; H22 3.55 -1.23 2.16; H23 2.64 -1.35 3.69; C24 4.06 1.54 2.50; H25 4.82 1.56 3.30; H26 4.53 1.10 1.60; H27 3.78 2.58 2.27; N28 1.78 0.77 1.92; C29 0.91 -2.85 2.41; H30 0.16 -3.66 2.50; H31 1.29 -2.85 1.38; H32 1.75 -3.10 3.08; N33 0.33 -1.56 2.74; C34 0.02 -1.47 4.16; H35 0.94 -1.45 4.77; H36 -0.56 -0.56 4.38; H37 -0.57 -2.34 4.49; C38 -3.19 0.29 2.19; H39 -3.03 1.21 1.62; H40 -4.21 -0.08 1.97; H41 -3.15 0.51 3.27; N42 -2.18 -0.73 1.87; C43 -2.53 -1.94 2.66; H44 -2.56 -1.70 3.74; H45 -3.54 -2.29 2.36; H46 -1.82 -2.75 2.48; W(s) -0.07 -0.26 -1.03; Si(s) -1.21 2.08 -0.38; Si(s) 1.64 1.60 0.34; Si(s) -2.09 -1.30 0.04; Si(s) -1.87 4.79 0.10"}}, "notes": ["Whatever has over nine atoms other than H is in a wider cell than the rest. Each energy is taken against its own cell's clean slab."], "run_times": ["a search for a fragment's poses with the learned potential PET-MAD (158 atoms): 1,951 s on 16 vCPUs (AMD EPYC).", "a search for a step's saddles with the learned potential PET-MAD (158 atoms): 3,294 s on 16 vCPUs (Intel Xeon).", "rev-vdW-DF2 search for a saddle and its ends in our DFT code, with the learned potential PET-MAD choosing the steps (158 atoms): 1,223 s on 16 vCPUs (Intel Xeon).", "rev-vdW-DF2 relaxation of a slab in our DFT code (112 atoms): 51 s on 16 vCPUs (AMD EPYC).", "rev-vdW-DF2 single point on a slab in our DFT code, with a search for lower electronic states, 3 runs (112 to 158 atoms): 35 to 371 s each on 16 vCPUs (AMD EPYC).", "r²SCAN+rVV10 single point on a slab in our DFT code, with a search for lower electronic states, 2 runs (112 to 158 atoms): 165 to 194 s each on 16 vCPUs (AMD EPYC).", "optB88-vdW single point on a slab in our DFT code, with a search for lower electronic states, 2 runs (112 to 158 atoms): 76 to 110 s each on 16 vCPUs (AMD EPYC).", "RPBE single point on a slab in our DFT code, with a search for lower electronic states, 2 runs (112 to 158 atoms): 62 to 86 s each on 16 vCPUs (AMD EPYC, Intel Xeon).", "searches for saddles and their ends with a learned potential, and not DFT (158 atoms): 34 s on one shared H100.", "rev-vdW-DF2 force constants of an adsorbate by finite differences in our DFT code, 8 runs (158 atoms): 679 to 3,387 s each on 16 vCPUs (AMD EPYC, Intel Xeon)."]}